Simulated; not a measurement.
{"formula": "Ba2LaIn2Bi4", "space_group": "C2/m", "property": "orbital make-up of the electronic states", "method": {"name": "r²SCAN+rVV10, with Löwdin's projections of the states", "program": "our DFT code", "known_error": "In our tests on 61 crystals, our DFT code and VASP agreed within 0.05 eV on a centre and 1 point on a share nine times in ten, but another choice of orbitals often changes a share by 10 to 60% of itself, and typically moves a centre by 0.1 eV, or by 0.3 for an early metal's d and 0.7 for a metal's p."}, "notes": ["Our DFT code projects the states on free atoms' orbitals, made orthogonal by Löwdin's method, and our own script averages over energy, so counts and shares are approximate.", "A shell's centre is the mean energy of the middle 80% of its filled states, over all its element's atoms, and its marks are the means around their 10% and 90% points. Its count includes its share of the bonds, so a formally empty shell has one too.", "Densities of states are of both spins, and are converged to about 5%, except beside narrow peaks and in dips. Those at the Fermi level are averaged over about 0.1 eV, so beside a steep edge they take in its tail.", "The rest of the states lies in shells that aren't named, such as most elements' outer s, or in no orbital, as between the atoms. Most metals' empty p shells aren't projected on, so their neighbours' counts and shares take in part of that weight.", "The empty d shell of Ba is projected on for the shares, and not for the counts.", "The d shells of Ba and La are wide enough to take in part of the neighbours' states, so their weight in the filled states and at the Fermi level can be too high.", "The f shell of La is empty in the free atom, so its count is mixed in from other states, and its weight in the filled states and at the Fermi level depends much on the projection.", "These states are calculated without spin–orbit coupling, which would split Ba 5p, Bi 6p and In 5p."], "structure": {"cell": {"a": 17.197, "b": 4.845, "c": 8.374, "beta": 109.82}, "sites": [["Ba", "4i", 0.1277, 0, 0.5801], ["La", "2a", 0, 0, 0], ["In", "4i", 0.3297, 0, 0.0093], ["Bi", "4i", 0.2074, 0, 0.2165], ["Bi", "4i", 0.5047, 0, 0.7313]], "relaxed_in": "r²SCAN+rVV10", "starting_structure": "a calculated one from the Alexandria database"}, "values": {"filled_shells": {"Ba 5p": {"electrons_per_atom": 6.0, "centre_eV": -14.7, "lower_mark_eV": -14.9, "upper_mark_eV": -14.5}, "La 5d": {"electrons_per_atom": 2.0, "centre_eV": null, "lower_mark_eV": null, "upper_mark_eV": -0.9}, "La 4f": {"electrons_per_atom": 0.2, "centre_eV": -1.46, "lower_mark_eV": -3.9, "upper_mark_eV": -0.3}, "In 5s": {"electrons_per_atom": 1.3, "centre_eV": -5.67, "lower_mark_eV": -9.2, "upper_mark_eV": -1.2}, "In 5p": {"electrons_per_atom": 1.8, "centre_eV": null, "lower_mark_eV": null, "upper_mark_eV": -1.8}, "Bi 6s": {"electrons_per_atom": 1.7, "centre_eV": -11.11, "lower_mark_eV": -11.8, "upper_mark_eV": -8.3}, "Bi 6p": {"electrons_per_atom": 3.9, "centre_eV": -2.51, "lower_mark_eV": -4.9, "upper_mark_eV": -1.1}}, "states_at_the_fermi_level_per_eV_per_atom": 0.38, "mean_states_per_eV_per_atom_in_ranges_from_the_fermi_level": {"−1.5 to 0 eV": 0.28, "−0.3 to 0 eV": 0.25, "0 to 0.3 eV": 0.41, "0 to 1.5 eV": 0.86}, "shares_at_the_fermi_level_percent": {"Bi 6p": 27, "In 5s": 22, "Ba 5d": 20, "La 5d": 12, "In 5p": 8, "La 4f": 2, "Bi 6s": 2, "the rest": 6}, "states_at_the_fermi_level_per_eV_per_atom_of_its_element": {"Ba 5d": 0.35, "La 5d": 0.41, "La 4f": 0.075, "In 5s": 0.37, "In 5p": 0.13, "Bi 6s": 0.018, "Bi 6p": 0.23}}, "ground_state": {"method": "r²SCAN+rVV10", "program": "our DFT code", "energy_above_hull_meV_per_atom": 43, "magnetic_order": "none"}, "notes_on_the_results": {"notes": ["Part of La 5d lies far down, among the s bands, which pull its lower mark down to −8.7 eV, and can pull its centre too, which comes out at −2.69 eV, so neither is given as a value.", "Part of In 5p lies far down, among the s bands, which pull its lower mark down to −11.3 eV, and can pull its centre too, which comes out at −4.22 eV, so neither is given as a value.", "Energies are from the Fermi level, and states are counted down to −12 eV, or −17 for Ba 5p, La 5d, In 5s, In 5p, Bi 6s and Bi 6p. A shell may have gaps between its marks, so its centre is a mean and needn't be a level. Weight in a distant band can pull a mark far out, and the centre too.", "Within 1.5 eV of the Fermi level the density of states, per eV and atom and averaged over about 0.1 eV, is highest (1.86) at the upper end of that range. Within 1.5 eV of the Fermi level it is lowest (0.16) at −0.30 eV."]}, "run_times": {"this_property": ["Our DFT code, r²SCAN+rVV10 single point with density of states, 2 runs (9 atoms, 320 k-points, 1,764-point k-mesh for the density of states): 79 to 95 s each on 16 vCPUs (AMD EPYC).", "Of these, the runs added for the analysis of the shells (methods run: r²SCAN+rVV10) used 25 vCPU-minutes.", "Of these, the runs added for the analysis of the Fermi level (methods run: r²SCAN+rVV10) used 21 vCPU-minutes.", "A calculation may also rest on runs that weren't added for it."]}}